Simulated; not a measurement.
{"formula": "Cu(PF6)F", "space_group": "Imma", "property": "dielectric response", "method": {"name": "r²SCAN finite displacements for the vibrations and the Born charges, by forces and Berry phases, and HSE06 perturbation theory for the electronic permittivity, at 0 K, in its magnetic order", "program": "dft", "known_error": "In our tests of this method on magnetic insulators in which HSE06 gave a value, most of them with a U, the electronic permittivity was typically 5% from the measured one (12 crystals, whose mean errors reached 10%), and the static one typically 7% (15, many measured at room temperature, whose mean errors reached 21%)."}, "notes": ["Perturbation theory here doesn't take r²SCAN with spin, so the electronic permittivity is HSE06's, on the same structure.", "The indices and the reflectance, at normal incidence, hold well below the gap and above the vibrations, and the polarisability is by Clausius and Mossotti's relation. A single permittivity is a mean over directions, and the single index and the reflectance follow from the mean electronic permittivity. The principal indices are listed lowest first, and the birefringence is their spread.", "Tensors have x along a and y in the plane of a and b, and a Born tensor is that of the atom at its site's listed position, with a row for each direction of the field. An element's sites are numbered in the structure's order.", "The listed frequencies are harmonic, at Γ and transverse, with each degenerate set given once. Stability away from Γ wasn't calculated.", "The remaining notes are on the crystal's structure and ground state.", "r²SCAN can choose the wrong magnetic order, or give one to a crystal that really has none."], "caution": "The crystal's structure or ground state is in some doubt; see the notes after the results.", "values": {"static_permittivity": 4.89, "electronic_permittivity": 1.92, "ionic_permittivity": 2.97, "refractive_index": 1.39, "principal_refractive_indices": [1.355, 1.382, 1.421], "birefringence": 0.066, "reflectance_below_the_gap": 0.026, "electronic_polarisability_Å3_per_formula_unit": 6.54, "static_permittivity_tensor": [[4.28, 0, 0], [0, 7.15, 0], [0, 0, 3.26]], "electronic_permittivity_tensor": [[2.02, 0, 0], [0, 1.91, 0], [0, 0, 1.84]], "born_charges_e": [{"site": "Cu", "mean": 2.22, "tensor": [[2.72, 0, 0], [0, 2.17, 0], [0.21, 0, 1.78]]}, {"site": "P", "mean": 4.03, "tensor": [[4.12, 0, 0], [0, 4.43, 0.22], [0, 0.87, 3.54]]}, {"site": "F1", "mean": -0.96, "tensor": [[-1.86, 0, 0], [0, -0.52, 0], [0, 0, -0.51]]}, {"site": "F2", "mean": -0.78, "tensor": [[-0.62, 0, 0], [0, -0.66, -0.02], [0, -0.04, -1.06]]}, {"site": "F3", "mean": -0.93, "tensor": [[-0.94, -0.45, -0.15], [-0.48, -1.19, -0.26], [-0.22, -0.38, -0.67]]}], "infrared_active_frequencies_cm-1": [54, 73, 115, 146, 175, 190, 210, 220, 292, 306, 310, 342, 446, 536, 541, 549, 553, 560, 612, 732, 732, 747, 927, 945], "permittivity_that_each_adds": [0.64, 0.06, 0.13, 0.28, 0.78, 0.09, 0.17, 0.06, 0.0, 0.02, 0.0, 0.03, 0.01, 0.05, 0.0, 0.01, 0.0, 0.01, 0.13, 0.23, 0.17, 0.02, 0.08, 0.0], "other_optical_frequencies_cm-1": [54, 63, 87, 95, 108, 113, 132, 154, 163, 280, 284, 346, 425, 434, 456, 478, 478, 479, 484, 508, 563, 567, 590, 607, 734, 740, 743], "highest_polar_longitudinal_frequency_cm-1": 990}, "structure": {"cell": {"a": 6.822, "b": 10.379, "c": 6.583}, "sites": [["Cu", "4c", 0.25, 0.25, 0.25], ["P", "4a", 0, 0, 0], ["F", "4e", 0, 0.25, 0.3534], ["F", "8h", 0, -0.0212, 0.2372], ["F", "16j", 0.1704, 0.1106, 1.0235]], "relaxed_in": "r²SCAN", "starting_structure": "a calculated one from the Open Quantum Materials Database"}, "ground_state": {"method": "r²SCAN", "program": "dft", "energy_above_hull_meV_per_atom": 18, "magnetic_order": "antiferromagnetic"}, "notes_on_the_results": {"notes": ["Of the 2.97 that the ions add to the mean permittivity, 0.78 comes from the vibration at 175 cm⁻¹ (kinetic energy 48% Cu and 45% F), 0.64 from that at 54 cm⁻¹ (63% F, 20% Cu and 17% P) and 0.28 from that at 146 cm⁻¹ (93% Cu). The polar vibrations' mean frequency, weighted by what each adds and taken over inverse squares, is 101 cm⁻¹.", "The lowest optical vibration's kinetic energy is 100% F, and the highest one's 59% P and 41% F.", "The structure's symmetry forbids piezoelectricity.", "For comparison, the crystal was relaxed again and calculated wholly in PBEsol, with a U of 7 eV on Cu. Its volume there is 5.2% larger. Its gap on the k-mesh is then 3.21 eV. That gives a mean electronic permittivity of 2.03 and a static one of 5.40, with the lowest vibration at 38 cm⁻¹. That relaxation, and any run in PBEsol with phonons or Berry phases, count in this record's times, but not in its values.", "The remaining notes are on the crystal's structure and ground state.", "The crystal's relaxation moved far from the starting structure.", "Without a U, the gap in r²SCAN of a compound with moments on an open d shell can be several times too narrow."]}, "run_times": {"this_property": ["r²SCAN finite-difference Γ-point phonons with their ground state (18 atoms, 72 k-points, spin-polarised): 5.6 min on 16 vCPUs (Intel Xeon).", "r²SCAN single point with Berry-phase polarisation, 18 runs (18 atoms, 5×5×5 k-mesh, spin-polarised): 13 to 72 s each on 16 vCPUs (Intel Xeon), summing to 10 min.", "HSE06 single point (18 atoms, 3×3×3 k-mesh, spin-polarised): 42 s on 16 vCPUs (Intel Xeon).", "HSE06 DFPT permittivity and Born charges with their ground state (18 atoms, 3×3×3 k-mesh, further k-points of its own for the field's response, spin-polarised): 3.8 min on 32 vCPUs (Intel Xeon).", "PBEsol+U single point, 4 runs (18 atoms, spin-polarised): from 12 s (48 k-points) to 35 s (3×3×3 k-mesh, light settings) on 4 vCPUs, summing to 96 s.", "PBEsol+U single point (18 atoms, 180 k-points, spin-polarised): 15 s on 16 vCPUs (AMD EPYC).", "PBEsol+U search for the lowest filling of the orbitals, 2 runs (18 atoms, 16 k-points, spin-polarised, light settings): 21 to 28 s each on 4 vCPUs.", "PBEsol+U relaxation, 2 runs (18 atoms, 48 k-points, spin-polarised): 10 s (2 steps) and 17 s (8 steps) on 16 vCPUs (AMD EPYC).", "PBEsol+U single point with band energies, 3 runs (18 atoms, 180 k-points, spin-polarised): from 17 s (bands at 60 k-points) to 28 s (bands at 87 k-points) on 16 vCPUs, summing to 66 s.", "PBEsol+U DFPT Γ-point phonons, permittivity and Born charges with their ground state (18 atoms, 48 k-points, further k-points of its own for the field's response, spin-polarised): 1.9 min on 16 vCPUs (Intel Xeon).", "Together these used 7.6 vCPU-hours."]}}